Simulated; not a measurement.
{"formula": "CaCO3", "space_group": "Pnma", "property": "the electronic and static permittivities, Born charges and optical vibrations at Γ", "method": {"name": "the dielectric response, starting from the crystal as relaxed in revPBE", "program": "our DFT code", "run_in": "revPBE", "as_run": ["Our DFT code calculated the response to a field and the vibrations at Γ by perturbation theory in revPBE, for the relaxed crystal."], "by_quantity": ["birefringence: revPBE, of the electrons alone, at long wavelengths; in size", "refractive index: revPBE, of the electrons alone, at long wavelengths"], "in_general": "Perturbation theory gives the electronic permittivity and, except in most magnets, the Born charges. Where it can't take the ground state's functional, another stands in. Harmonic vibrations give the ions' part. Against measurements, r²SCAN's electronic permittivity was typically 5% off (HSE06's 2%), at worst 31% high or 66% low, and the top frequency 3%. Across 120 crystals, r²SCAN's static permittivity was typically 4% off below 20, and 21% above. Our DFT code gives the electrons' response and force constants. A repeat uses VASP. Our own scripts take slopes where runs give only forces or Berry phases, impose symmetry and sum rules, find the modes, and apply Gonze and Lee's formulas."}, "notes": ["Our DFT code calculated the response to a field and the vibrations at Γ by perturbation theory in revPBE, for the relaxed crystal."], "caution": "Some of these results are doubtful; see the notes after them.", "values": {"electronic_permittivity": 2.79, "static_permittivity": null, "refractive_index": 1.67, "birefringence": 0.172, "lowest_optical_vibration_at_Γ_in_cm⁻¹": -26, "highest_vibration_at_Γ_without_the_longitudinal_shift_in_cm⁻¹": 1519, "highest_vibration_at_Γ_with_the_longitudinal_shift_in_cm⁻¹": 1528}, "structure": {"cell": {"a": 5.944, "b": 5.06, "c": 8.111}, "sites": [["Ca", "4c", 0.2419, 0.25, 0.0848], ["C", "4c", 0.0809, 0.25, 0.7385], ["O", "4c", 0.0885, 0.25, 0.5793], ["O", "8d", 0.0842, 0.0278, 0.8194]], "relaxed_in": "revPBE", "starting_structure": "a measured one from the Crystallography Open Database"}, "notes_on_the_results": {"notes": ["Electronic permittivity ε∞, with the ions held: 2.41 along a, 2.97 along b and 2.98 along c, with a mean of 2.79. Well below the gap and above the vibrations, the mean gives a refractive index of 1.670, and the birefringence is 0.172.", "Born charges in e, as means over directions: Ca +2.52, C +1.96 (principal values +0.31, +2.76 and +2.83), O1 −1.47 (principal values −2.33, −1.21 and −0.88), O2 −1.51 (principal values −2.35, −1.28 and −0.89).", "The static permittivity is too unsure to count as a result. A polar vibration, at 26i cm⁻¹, is too near zero to tell whether the crystal would distort, since for such a vibration a real frequency under 32 cm⁻¹ can't be told from an imaginary one. From the electrons and the real vibrations alone, the static permittivity would be 9.63 along a, 13.4 along b and 11.1 along c, with a mean of 11.4.", "Optical vibrations at Γ, without the longitudinal shift, run from 26i to 1519 cm⁻¹, and number 57. Other imaginary ones lie at 24i cm⁻¹. The lowest one's kinetic energy is 93% O, and the highest one's 71% C and 28% O. With the field that a long polar wave brings, the highest frequency in any direction is 1528 cm⁻¹.", "By site, the lowest vibration's kinetic energy is 49% O2 and 44% O1."], "on_the_method": {"caveats": ["Other imaginary ones lie at 24i cm⁻¹.", "The static permittivity is too unsure to count as a result. A polar vibration, at 26i cm⁻¹, is too near zero to tell whether the crystal would distort, since for such a vibration a real frequency under 32 cm⁻¹ can't be told from an imaginary one."]}}, "run_times": {"this_calculation": ["Our DFT code, revPBE DFPT Γ-point phonons, permittivity and Born charges with their ground state (20 atoms, 36 k-points): 93 s on 16 vCPUs (Intel Xeon)."]}}